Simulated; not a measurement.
{"formula": "LiYF4", "space_group": "I4_1/a", "property": "relaxed structure and ground state", "method": {"name": "B3LYP", "program": "dft", "in_general": "The crystal is relaxed with density functional theory in a plane-wave PAW code, using B3LYP, a hybrid functional that was fitted to molecules, with a fifth of exact exchange, with spin. DFT starts from a learned potential's guess (PET-MAD or PET-OMat) where that lies near the starting structure, and from the starting structure too where the guess goes far. A few collinear magnetic orders are tried wherever a moment survives, and the relaxation keeps the starting symmetry unless such an order lowers it. All this is at 0 K, for perfectly ordered crystals, without zero-point energy, spin–orbit coupling, a Hubbard U or long-range dispersion forces. Here r²SCAN relaxes each crystal first and searches its magnetic orders. B3LYP then relaxes it again on a coarser k-mesh, and its energy is corrected to the usual mesh by the change that r²SCAN shows between the two. In HSE06, where we tested it, that leaves an error of about 2 meV per atom in an insulator, and up to 20 in a metal. Where both functionals give a crystal no moments and a gap of over 0.15 eV, and r²SCAN shows that the coarser mesh displaces its structure, that is corrected in the same way."}, "values": {"volume_Å3_per_atom": 12.19, "density_g_per_cm3": 3.9, "formation_energy_eV_per_atom": -4.109, "band_gap_eV": 10.41, "least_direct_gap_eV": 10.44, "magnetic_order": "none"}, "structure": {"origin_choice": 2, "cell": {"a": 5.201, "c": 10.817}, "sites": [["Li", "4a", 0, 0.25, 0.125], ["Y", "4b", 0, 0.25, 0.625], ["F", "16f", 0.1632, 0.0319, 0.7948]], "relaxed_in": "B3LYP", "starting_structure": "a measured one from the Crystallography Open Database", "before_relaxation": {"space_group": "I4_1/a", "origin_choice": 2, "cell": {"a": 5.164, "c": 10.741}, "sites": [["Li", "4a", 0, 0.25, 0.125], ["Y", "4b", 0, 0.25, 0.625], ["F", "16f", 0.1645, 0.0317, 0.7937]]}}, "measured": ["Measured at an unlisted temperature: a = 5.164 Å and c = 10.741 Å (Garcia and Ryan, Acta Crystallographica C, 1993; COD 2001129). The relaxed volume is 2.2% larger. In the measured cell, the relaxed fractional coordinates put every atom within 0.02 Å of its measured place."], "notes_on_the_results": {"notes": ["Relaxed LiYF₄: space group I4_1/a, 12 atoms in the primitive cell, 12.19 Å³ per atom, 3.90 g/cm³", "Neighbours: Li has 4 F at 1.90 Å [LiF₄ tetrahedron, angles 102 to 126°]. Y has 8 F (4 at 2.26 and 4 at 2.32 Å) [YF₈ triangular dodecahedron]. F has 1 Li at 1.90 Å and 2 Y at 2.26 and 2.32 Å. The shortest Li–Y distance is 3.68 Å, Li–Li 3.75 Å and Y–Y 3.75 Å.", "Formation energy: −4.109 eV per atom, from bcc Li (space group Im-3m), hcp Y (space group P6_3/mmc, antiferromagnetic in the lowest state that our search found in B3LYP, unlike the real metal) and F₂ molecules.", "Magnetism: no moments.", "r²SCAN had relaxed the crystal to 11.89 Å³ per atom.", "Band gap (B3LYP): 10.41 eV, indirect, from the zone-boundary point k = (0, 0, 1) to Γ. The least direct gap is 10.44 eV, at Γ. On this structure r²SCAN's gap is 8.77 eV, and its least direct gap is 8.82 eV. Here k is in the reciprocal axes of the conventional cell."]}, "run_times": {"this_calculation": ["r²SCAN single point, 4 runs (12 atoms): from 2 s (3×3×3 k-mesh) to 12 s (75 k-points, spin-polarised) on 4 vCPUs (AMD EPYC), summing to 23 s.", "r²SCAN relaxation (12 atoms, 75 k-points, 4 steps): 10 s on 4 vCPUs (AMD EPYC).", "B3LYP relaxation (12 atoms, 3×3×3 k-mesh, 5 steps): 71 s on 16 vCPUs (AMD EPYC).", "r²SCAN single point with band energies, 2 runs (12 atoms, 75 k-points): 3 s (bands at 6 k-points) and 8 s (bands at 81 k-points) on 4 vCPUs (AMD EPYC).", "B3LYP single point with band energies (12 atoms, 32 k-points, bands at 3 k-points): 13 s on 16 vCPUs (AMD EPYC).", "Together these used 25 vCPU-minutes."]}}